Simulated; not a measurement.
{"fragment": "CH3CHI", "formula": "C2H4I", "covered_by": "F*, 12 in the cell, or 11.8 a nm²", "face": "Ru(0001)", "about": "Part of a network of reactions for the thermal atomic layer deposition of Ru on itself. The slab was cut from the crystal at rev-vdW-DF2's lattice (a = 2.711, c = 4.276 Å), and is 6.4 Å thick, with its lowest 50% of atoms held. In rev-vdW-DF2's tests of this slab with Cl, CO and an adatom, a finer k-mesh than the energies' moved an energy of adsorption by up to 0.01 eV (0.5%), a wider cell (where the site was the same) by 0.01 eV (0.6%), and more held layers by 0.07 eV (3.3%), where the percentages are of those energies' mean size.", "method": "Plane-wave PAW DFT in our DFT code. rev-vdW-DF2 made the structures and vibrations, from starts that learned potentials proposed, and r²SCAN+rVV10, optB88-vdW and RPBE are single points on those structures. optB88-vdW is close kin to rev-vdW-DF2, so their agreement shows little. RPBE has no dispersion, so it binds large fragments too weakly, to the slab and to each other. A star marks what is adsorbed. Energies are electronic, with no zero-point energy unless they say so. PET-MAD ran with D3 dispersion. The slab is Ru64, with its lowest 32 atoms held, in a cell of 1.02 nm² by 25 Å, with a dipole correction. Its k-mesh is 2×2 shifted for structures and 3×3 shifted for energies, which are extrapolated from a Gaussian smearing of 0.2 eV. Each energy had a search for lower electronic states. rev-vdW-DF2's also tested for a magnet, and the other methods have spin only where it found one. In a bond or a structure the slab's atoms are marked (s) and the layer's (l), and z is from the slab's highest atom under the layer alone. Atoms count as bonded within 1.22 times the sum of their covalent radii plus 0.1 Å, and hollows of different stacking aren't told apart. Wavenumbers are with the slab held still, so by the reduced mass the stretch of a bond to one of its atoms is too low, by up to about half where that atom is much the lighter. The layer is held still too, so the stretch of a heavy atom's bond to one of its light atoms can be several times too low. The layer's copies are spectators, and whatever the equation names is added to them. Every structure has that same count, which stay whole on the slab but are arranged anew, and its energy is taken against the layer alone, as its own search arranged it, which needn't be the lowest way. What is added can squeeze the spectators into the rest of a small cell, which can cost more than on a wide face at this coverage. Only a metal atom that is added, bare or in a complex, may bond to spectators, and not if one of its ligands is their like. Any other bond to one counts as another species, and so as another step. Whether such a layer would form, or last at a process's temperature, isn't tested here.", "the_layer_alone_in_rev-vdW-DF2": {"copies_by_their_bonds": {"F to 3 Ru": 8, "F to 1 Ru": 4}}, "known_errors": ["Against 9 binding energies of H, O and small molecules on Ru, Rh and Ir, derived from measurements, the mean absolute error was 0.33 eV (29% of the mean size) in rev-vdW-DF2, 0.49 (43%) in r²SCAN+rVV10, 0.33 (29%) in optB88-vdW and 0.29 (25%) in RPBE. In rev-vdW-DF2, all of them were too strong. RPBE's error is mostly that of NH₃ and two alkanes, which it binds too weakly or not at all. In rev-vdW-DF2, 7 differences between them of over 0.2 eV (0.61 on average) were 25% off, and 100% had the right sign. So rev-vdW-DF2 missed our pass mark (0.2 eV and 25%, with differences under 50% off and 85% right in sign). Trends between faces are barely tested. No measured case had a halogen, a precursor or a large ligand, or was on Mo or a compound.", "That check is of clean faces. Among spectators only two values were checked, water's binding among O on Ru and CO's barrier to burning among O on Rh (with 0.44 of a layer, against the measured 0.5), and the mean absolute error was 0.18 eV (20% of the mean size) in rev-vdW-DF2, 0.33 (37%) in r²SCAN+rVV10, 0.18 (21%) in optB88-vdW and 0.27 (30%) in RPBE. These are too few for a pass.", "A lower arrangement may exist. A fragment that is no step's reactant has seldom had such a start.", "Of 161 random states and tops on covered faces, a search twice as long from another seed found one lower by over 0.1 eV for 29 (18%), by 1.12 eV at most, and only a higher one for 25. It found one for 1 of the 2 that had none.", "In 14 random cases with no spin in the narrower cells, VASP's r²SCAN+rVV10 gave the saddles' heights over their two ends within 0.008 eV of this program's on average (1.0% of their mean size), and 0.04 eV at worst."], "search": "The learned potential PET-MAD relaxed 72 starts, and then 32 changes to the lowest. Some were set aside, as it bonded to a spectator (21 starts); it broke up (4 starts). Another learned potential relaxed the lowest again. DFT relaxed 5 of the proposed structures.", "reaction": "2 CH4(g) + HI(g) → CH3CHI* + 2.5 H2(g)", "its_energy_eV": {"covered": {"rev-vdW-DF2": 1.4, "r²SCAN+rVV10": 1.4, "optB88-vdW": 1.42, "RPBE": 3.4, "range": "2.00 eV, 105% of their mean size (0.02 eV without RPBE)", "signs": "agree"}}, "in_rev-vdW-DF2": {"bonded": "C to 1 Ru; I to 3 Ru", "bonds_to_the_slab_Å": {"C5–Ru(s)": [2.15], "I7–Ru(s)": [2.76, 2.79, 3.1]}, "own_bonds_Å": {"C1–H2": 1.1, "C1–H3": 1.1, "C1–H4": 1.1, "C1–C5": 1.51, "C5–H6": 1.1, "C5–I7": 2.21}, "bader_charge_e": 0.39, "bader_charges_e": {"C1": 0.03, "H2": 0.02, "H3": 0.05, "H4": 0.08, "C5": -0.37, "H6": 0.14, "I7": 0.44}, "work_function_eV": {"the_layer_alone": 7.5, "with_it": 6.45}, "wavenumbers_cm-1": "76 92 118 152 249 296 321 398 424 926 952 1006 1032 1213 1356 1425 1432 2926 2964 2999 3051", "to_the_nearest_spectators_Å": ["H6–F(l) 1.89", "H4–F(l) 2.20", "I7–F(l) 2.62"], "structure_Å": "C1 0.00 0.00 3.20; H2 0.40 0.23 4.21; H3 -0.18 -1.08 3.14; H4 -0.96 0.53 3.12; C5 0.97 0.53 2.17; H6 1.30 1.55 2.41; I7 2.85 -0.61 2.36; Ru(s) 1.10 0.45 0.02; Ru(s) 2.50 -1.85 -0.08; Ru(s) 3.89 0.47 0.00; F(l) 2.50 2.90 1.85; F(l) -1.86 1.92 1.67; F(l) 5.11 -1.86 1.89"}, "notes": ["So that value says nothing of the layer's effect, and isn't given."], "run_times": ["a search for a fragment's layers with the learned potential PET-MAD (88 atoms): 1,569 s on 16 vCPUs (AMD EPYC).", "anneals by molecular dynamics, and relaxations with a learned potential, and not DFT (76 atoms): 120 s on one shared H100.", "relaxations with a learned potential, and not DFT, 2 runs (76 to 83 atoms): 2 s each on one shared H100.", "rev-vdW-DF2 relaxation of a slab in our DFT code, 9 runs (76 to 83 atoms): 44 to 235 s each on 16 vCPUs (AMD EPYC, Intel Xeon).", "rev-vdW-DF2 single point on a slab in our DFT code, with a search for lower electronic states, 4 runs (76 to 83 atoms): 115 to 782 s each on 16 vCPUs (AMD EPYC, Intel Xeon).", "a search for a fragment's poses with the learned potential PET-MAD (71 atoms): 706 s on 16 vCPUs (AMD EPYC).", "a search for a fragment's poses among spectators with the learned potential PET-MAD (83 atoms): 473 s on 16 vCPUs (Intel Xeon).", "r²SCAN+rVV10 single point on a slab in our DFT code, with a search for lower electronic states, 2 runs (76 to 83 atoms): 130 to 840 s each on 16 vCPUs (AMD EPYC, Intel Xeon).", "optB88-vdW single point on a slab in our DFT code, with a search for lower electronic states, 2 runs (76 to 83 atoms): 84 to 162 s each on 16 vCPUs (Intel Xeon).", "RPBE single point on a slab in our DFT code, with a search for lower electronic states, 2 runs (76 to 83 atoms): 51 to 67 s each on 16 vCPUs (AMD EPYC, Intel Xeon).", "rev-vdW-DF2 force constants of an adsorbate by finite differences in our DFT code, 2 runs (83 atoms): 435 to 522 s each on 16 vCPUs (Intel Xeon)."]}